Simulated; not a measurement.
{"formula": "Ag2Au3Ga2", "space_group": "C2/m", "property": "surface energy and work function", "of": {"face": "(4 0 -3)", "termination": "Ag, with Au at 0.12 Å beneath it as cut"}, "method": {"name": "r²SCAN on a slab", "program": "dft"}, "notes": ["The cut breaks 14.9 Ag–Au (2.95 to 3.04 Å), 11.2 Ag–Ga (2.82 to 2.86 Å), 7.4 Au–Ga (2.70 Å) and 5.6 Au–Au (2.80 to 2.84 Å) bonds per nm², for the two new faces together.", "The slab is bare and stoichiometric. A learned potential (PET-OMat) chose its cut and starting positions, from which r²SCAN relaxed it.", "The values leave out spin–orbit coupling."], "caution": "Some of these results are doubtful; see the notes after them.", "structure": {"cell": {"a": 12.395, "b": 3.106, "c": 7.19, "beta": 118.27}, "sites": [["Ag", "4i", 0.3567, 0, 0.1735], ["Au", "2a", 0, 0, 0], ["Au", "4i", 0.0945, 0, 0.4452], ["Ga", "4i", 0.3128, 0, 0.7516]], "relaxed_in": "r²SCAN", "starting_structure": "a calculated one from the Alexandria database", "slab": {"atoms": 35, "thickness_A": 11.3, "surface_cell": {"a": 3.11, "b": 17.37, "gamma": 84.9}}}, "values": {"surface_energy_J_per_m2": null, "work_function_eV": null}, "ground_state": {"method": "r²SCAN", "program": "dft", "energy_above_hull_meV_per_atom": 50, "magnetic_order": "none"}, "notes_on_the_results": {"notes": ["More than 3.5 Å below the face, neighbouring atoms move 0.9 Å against each other as the slab relaxes, so it may no longer be a piece of this crystal. So its figures are unreliable, and none is given as a value."], "on_the_method": {"known_error": "None applies, since it gives no value."}}, "run_times": {"this_property": ["The learned potential PET-OMat, first guess at the structure, which DFT may not use (7 atoms): 7 s on 4 vCPUs (AMD EPYC).", "The learned potential PET-OMat, screening and relaxations of candidate slabs, 3 runs (at most 112 atoms): from 60 s (1 face) to 6.4 min (17 faces) on 16 vCPUs (AMD EPYC), summing to 8.5 min.", "r²SCAN relaxation in a fixed cell, 3 runs (35 atoms, cell with vacuum): from 77 s (30 k-points, 5 steps) to 89 s (36 k-points, 7 steps) on 16 vCPUs, summing to 4.2 min.", "r²SCAN single point, 6 runs: from 19 s (7 atoms, 2,088 k-points) to 2.2 min (35 atoms, 72 k-points, cell with vacuum) on 16 vCPUs, summing to 8.4 min.", "Together these used 5.6 vCPU-hours.", "These runs were for 3 cuts of its faces together."]}}